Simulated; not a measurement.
{"formula": "AgZn2GaS4", "space_group": "I-42m", "property": "Seebeck coefficient against doping and temperature", "of": {"carriers": "holes"}, "method": {"name": "Boltzmann equation at a constant relaxation time, on HSE06's bands with spin–orbit coupling, as our own script fitted them to its levels and r²SCAN's", "program": "Our DFT code and BoltzTraP2 26.3.1"}, "notes": ["BoltzTraP2 interpolated the bands from 180 k-points that symmetry leaves distinct, and misses further points near the edges by about 1 meV.", "Each mass is that of one parabolic band with as many holes and the same conductivity or Seebeck coefficient.", "The values without an axis are for grains of all orientations side by side.", "While one sign of carrier conducts, the coefficient depends on how the relaxation time changes with energy, and not on its length. The second set of values has scattering in proportion to the density of states, which in doped crystals missed measurements by more, nearly always falling short, and sometimes had the wrong sign.", "Doping only moves the Fermi level in the static crystal's bands, which is crude at 10²¹ per cm³. Phonon drag and polarons are left out, and whether the crystal can be so doped or so heated isn't calculated.", "The remaining notes are on the crystal's structure and ground state.", "r²SCAN puts Cu's and Ag's filled d levels too high, so such a compound's gap is typically 0.6 to 1.1 eV too narrow, and can close."], "caution": "Some of these results are doubtful; see the notes after them.", "structure": {"cell": {"a": 5.553, "c": 10.637}, "sites": [["Ag", "2a", 0, 0, 0], ["Zn", "4d", 0, 0.5, 0.25], ["Ga", "2b", 0, 0, 0.5], ["S", "8i", 0.2313, 0.2313, 0.3702]], "relaxed_in": "r²SCAN", "starting_structure": "a calculated one, made by putting other elements into a structure from the Materials Project or the Crystallography Open Database and relaxing it with the learned potential PET-OMat"}, "values": {"net_doping_per_cm3": [1e+18, 1e+19, 1e+20, 1e+21], "seebeck_coefficient_microvolt_per_K": {"300 K": [608, 411, 229, 89], "600 K": [722, 524, 329, 153], "900 K": [780, 582, 385, 196]}, "seebeck_coefficient_with_scattering_by_density_of_states_microvolt_per_K": {"300 K": [490, 297, 136, 40], "600 K": [626, 428, 238, 82], "900 K": [699, 501, 305, 130]}, "seebeck_coefficient_by_axis_microvolt_per_K": {"a": {"300 K": [611, 414, 230, 89], "600 K": [724, 526, 330, 154], "900 K": [782, 584, 387, 199]}, "c": {"300 K": [601, 406, 228, 88], "600 K": [720, 522, 327, 151], "900 K": [775, 576, 379, 190]}}, "conductivity_over_relaxation_time_1e18_per_ohm_m_s": {"300 K": [0.028, 0.27, 2.7, 24], "600 K": [0.023, 0.23, 2.3, 20], "900 K": [0.019, 0.19, 1.8, 17]}, "conductivity_over_relaxation_time_by_axis_1e18_per_ohm_m_s": {"a": {"300 K": [0.028, 0.28, 2.7, 24], "600 K": [0.024, 0.23, 2.3, 21], "900 K": [0.019, 0.19, 1.9, 17]}, "c": {"300 K": [0.027, 0.27, 2.6, 23], "600 K": [0.022, 0.22, 2.2, 19], "900 K": [0.018, 0.18, 1.7, 16]}}, "fermi_level_below_the_valence_band_top_eV": {"300 K": [-0.1, -0.04, 0.03, 0.14], "600 K": [-0.29, -0.17, -0.04, 0.11], "900 K": [-0.5, -0.32, -0.14, 0.06]}, "conductivity_mass_in_electron_masses": {"300 K": [1.0, 1.0, 1.1, 1.2], "600 K": [1.2, 1.2, 1.2, 1.4], "900 K": [1.5, 1.5, 1.5, 1.7]}, "seebeck_mass_in_electron_masses": {"300 K": [2.4, 2.5, 2.7, 3.1], "600 K": [2.9, 3.0, 3.0, 3.1], "900 K": [3.1, 3.1, 3.1, 3.1]}, "highest_power_factor_over_relaxation_time_1e10_W_per_m_K2_s": {"300 K": 20, "600 K": 47, "900 K": 64}, "doping_at_that_power_factor_per_cm3": {"300 K": 5e+20, "600 K": 1e+21, "900 K": 1e+21}, "seebeck_coefficient_at_that_power_factor_microvolt_per_K": {"300 K": 121, "600 K": 153, "900 K": 196}, "gap_of_these_bands_eV": 2.72}, "ground_state": {"method": "r²SCAN", "program": "our DFT code", "energy_above_hull_meV_per_atom": 10, "magnetic_order": "none"}, "repeats": [{"of": "Boltzmann transport at a constant relaxation time", "report": ["VASP repeated HSE06, without spin–orbit coupling and on a coarser k-mesh, at 44 of the fit's k-points, chiefly those near the carriers' band edges. Its levels near the edges there differ from our DFT code's by up to 6 meV, and the fit was made again with those differences added. What the finer mesh and the coupling do to the bands is still our DFT code's, and is unchecked. The interpolation, the sums and what is assumed of the scattering are the same for both codes.", "The bands then have a gap of 2.71 eV.", "At the same dopings, the Seebeck coefficients in μV/K are 606, 410, 228 and 88 at 300 K; 721, 523, 328 and 152 at 600 K; 779, 581, 384 and 196 at 900 K.", "The doped conductivities over the relaxation time, in 10¹⁸/(Ω m s), are 0.028, 0.28, 2.7 and 24 at 300 K; 0.023, 0.23, 2.3 and 20 at 600 K; 0.019, 0.19, 1.9 and 17 at 900 K."], "run_times": {"this_calculation": ["Our DFT code, HSE06 single point with band energies, 8 runs (8 atoms, 16 k-points): from 11 s (bands at 6 k-points) to 18 s (bands at 5 k-points) on 16 vCPUs (AMD EPYC), summing to 1.9 min.", "BoltzTraP2, band interpolation and Boltzmann transport (8 atoms, 10 bands, 180 irreducible k-points): 10 s on 4 vCPUs (AMD EPYC).", "BoltzTraP2, band interpolation and search for valleys (8 atoms, 10 bands, 180 irreducible k-points): 10 s on 4 vCPUs (AMD EPYC)."]}}], "notes_on_the_results": {"notes": ["The bands are r²SCAN's, corrected by a fit to HSE06's own levels at 47 k-points. Near the edges the fit misses a point that is left out of it by about 2 meV, on average.", "The bands have a gap of 2.72 eV, against a gap of 2.03 eV in r²SCAN with spin–orbit coupling.", "Within 0.3 eV of their top, the valence bands have maxima at Γ (one valley) and at Γ (one valley, shared by 2 bands, 0.05 eV lower).", "The highest power factor is sought among the dopings of 10¹⁷ to 10²¹ per cm³ that give the coefficient the carriers' own sign, and leave the Fermi level within 0.5 eV of the gap. At 600 and 900 K it is still rising at one of those limits."], "on_the_method": {"known_error": "In our only tests with gaps over 1 eV in r²SCAN, on three oxides and TiCoSb, whose gaps reach 2.2 eV, it fell short of all 14 measured coefficients, typically by a third."}}, "run_times": {"this_property": ["Our DFT code, r²SCAN+SOC single point with band energies, 3 runs (8 atoms, 75 k-points): from 13 s (bands at 30 k-points) to 17 s (bands at 84 k-points) on 16 vCPUs (AMD EPYC), summing to 45 s.", "Our DFT code, r²SCAN+SOC single point with band energies, 2 runs (8 atoms, 75 k-points): 14 s (bands at 7 k-points) and 14 s (bands at 8 k-points) on 4 vCPUs (AMD EPYC).", "Our DFT code, HSE06+SOC single point with band energies, 2 runs (8 atoms, 32 k-points, light settings): 1.8 min (bands at 17 k-points) and 2.0 min (bands at 22 k-points) on 16 vCPUs (AMD EPYC).", "BoltzTraP2, band interpolation and Boltzmann transport (8 atoms, 10 bands, 180 irreducible k-points): 12 s on 4 vCPUs (AMD EPYC).", "BoltzTraP2, band interpolation and search for valleys (8 atoms, 10 bands, 180 irreducible k-points): 11 s on 4 vCPUs (AMD EPYC)."]}}